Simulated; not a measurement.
{"formula": "Ag6BiCl12", "space_group": "R-3", "property": "magnetic ground state among collinear orders", "method": {"name": "r²SCAN+rVV10", "program": "dft", "known_error": "On oxides and halides that come out as metals without a U in our tests, it told rightly whether a magnet has a net moment or is an antiferromagnet in 25 of 44, and gave moments to 32 of 38 that have no magnetic order. Its competing phases and elements may have used any of our builds. Put on one zero, their energies agreed within 0.13 meV per atom in nine of ten, but about one magnetic run in fifty ended in another state."}, "notes": ["The moments are spins alone, and a site's is that within a sphere whose radius is about 0.4 of its atom's shortest bond.", "A label such as Cl1 counts that element's sites, in the structure's order.", "The values with spin–orbit coupling rest on a further run, with no atom moved and the spins started along c. All the others leave it out.", "The polarisation is averaged over about 0.1 eV.", "Without a U, r²SCAN+rVV10 can turn an insulating oxide or halide with moments into a metal.", "r²SCAN+rVV10 can give a metal moments that are too large, or that the real one lacks, and can choose the wrong order."], "caution": "Some of these results are doubtful; see the notes after them.", "values": {"magnetic_order": "ferromagnetic", "kind_of_order_is_decided_in_this_method": false, "net_moment_μB_per_formula_unit": 0.78, "magnetisation_T": 0.018, "site_moments_μB": {"Ag": 0.06, "Cl1": 0.05}, "spin_polarisation_at_fermi_level_percent": 0, "with_spin_orbit": {"net_spin_moment_μB_per_formula_unit": 0.67}, "without_it_on_the_same_k_points": {"net_spin_moment_μB_per_formula_unit": 0.77}, "list_of_orders": [{"order": "parallel spins", "energy_meV_per_magnetic_atom": 0}, {"order": "no moments", "energy_meV_per_magnetic_atom": 0.8}]}, "structure": {"cell": {"a": 13.377, "c": 9.864}, "sites": [["Ag", "18f", -0.0035, 0.4181, 0.3153], ["Bi", "3a", 0, 0, 0], ["Cl", "18f", 0.0593, 0.7644, 0.5423], ["Cl", "18f", 0.0672, 0.1873, 0.845]], "relaxed_in": "r²SCAN+rVV10", "starting_structure": "a calculated one from the Alexandria database"}, "ground_state": {"method": "r²SCAN+rVV10", "program": "dft", "energy_above_hull_meV_per_atom": 64}, "notes_on_the_results": {"notes": ["By their coarse meshes of k-points, the list's energies can be several meV off.", "The magnetic order is undecided, since the lowest states are too close to rank with confidence. One of them has no moments, and the values are for another. The pairs that Cl bridges at over 140° are Ag–Cl–Ag at 5.00 Å (157°).", "This is the lowest state found from seven collinear starts. The list's distances and energies, per Ag, are from rougher runs with fewer k-points, on the structure relaxed from parallel spins. With the full k-points, and relaxed only where that promised a gain, the best other state lies 0.8 meV per Ag higher.", "It isn't a half-metal: the majority spin has a gap of 3.27 eV, but the Fermi level lies 0.27 eV below it."]}}